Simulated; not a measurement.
{"formula": "Cu2MgSn3S8", "space_group": "R-3m", "property": "electric field gradients and quadrupole couplings", "method": {"name": "r²SCAN", "program": "dft", "known_error": "In our tests on 74 crystals, 83 quadrupole couplings of various elements lay typically 10% from the measured ones, and within 25% four times in five, though small ones can be far off."}, "notes": ["The gradients are for atoms at rest. Vzz is the tensor's principal value of largest size. A coupling is the size of eQVzz/h, for the isotope's tabulated quadrupole moment Q (Stone, IAEA, INDC(NDS)-0833, 2021). A site's number counts its element's sites in the structure's order.", "Spin–orbit coupling is left out, which can move the gradients at and beside Sn. In our tests it moved some heavy elements' by next to nothing, and Bi's in Bi₂Se₃ by over half.", "The remaining notes are on the crystal's structure and ground state.", "r²SCAN puts Cu's and Ag's filled d levels too high, so such a compound's gap is typically 0.6 to 1.1 eV too narrow, and can close."], "caution": "The crystal's structure or ground state is in some doubt; see the notes after the results.", "structure": {"cell": {"a": 7.408, "c": 17.951}, "sites": [["Cu", "6c", 0, 0, 0.388], ["Mg", "3a", 0, 0, 0], ["Sn", "9d", 0.5, 0, 0.5], ["S", "6c", 0, 0, 0.2509], ["S", "18h", 0.1606, 0.8394, 0.0849]], "relaxed_in": "r²SCAN", "starting_structure": "a guess, made by putting other elements into another crystal's structure, and relaxing or resizing it with learned potentials"}, "values": {"sites": {"Cu": {"Vzz_1e21_V_per_m2": 0.47, "asymmetry": 0.0, "Vzz_axis": "along c (towards a neighbouring S)", "isotope": "63Cu", "quadrupole_coupling_size_MHz": 2.52, "highest_NQR_line_MHz": 1.26}, "Mg": {"Vzz_1e21_V_per_m2": 0.011, "asymmetry": 0.0, "isotope": "25Mg", "quadrupole_coupling_size_MHz": 0.053, "highest_NQR_line_MHz": 0.016}, "Sn": {"Vzz_1e21_V_per_m2": 5.2, "asymmetry": 0.06}, "S1": {"Vzz_1e21_V_per_m2": -0.68, "asymmetry": 0.0, "isotope": "33S", "quadrupole_coupling_size_MHz": 1.14, "highest_NQR_line_MHz": 0.57}, "S2": {"Vzz_1e21_V_per_m2": -9.3, "asymmetry": 0.26, "isotope": "33S", "quadrupole_coupling_size_MHz": 15.6, "highest_NQR_line_MHz": 7.89}}}, "ground_state": {"method": "r²SCAN", "program": "dft", "energy_above_hull_meV_per_atom": 0, "magnetic_order": "none"}, "notes_on_the_results": {"notes": ["By Löwdin's projections, Cu's d orbitals hold 9.77 electrons, and dxy + dx²−y² − (dxz + dyz)/2 − dz² is −0.07, with z along the axis of Vzz. These counts move charge from anions to cations, so they compare only between sites with like neighbours, and to about 0.03 electron. A positive imbalance makes Vzz more positive, but uneven p orbitals, which aren't counted, often outweigh it.", "The remaining notes are on the crystal's structure and ground state.", "The crystal's relaxation moved far from the starting structure."]}, "run_times": {"this_property": ["r²SCAN single point with electric field gradients (14 atoms, 5×5×5 k-mesh): 20 s on 4 vCPUs (Intel Xeon).", "r²SCAN single point (14 atoms, 5×5×5 k-mesh): 16 s on 4 vCPUs (AMD EPYC).", "Together these used 2.4 vCPU-minutes."]}}